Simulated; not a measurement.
{"formula": "C16H20MnN10O4S2", "space_group": "P-1", "property": "effective masses", "method": {"name": "r²SCAN+rVV10 without spin–orbit coupling or phonons, as the bare bands' conductivity masses, averaged over each edge's carriers at 300 K", "program": "The DFT code and BoltzTraP2 26.3.1"}, "notes": ["A carrier's mass is the harmonic mean over directions.", "The distance to the next band is the least at one k-point, among the states within 0.1 eV of the edge.", "A density-of-states mass is that of one band with both spins which would hold as many carriers.", "The moments are held in their order, which a real crystal may have lost at 300 K. Another order, even of nearly the same energy, can halve or double a heavy mass.", "Values are capped at 50 mₑ. A heavier mass is only rough, and the interpolation's noise can make it far too light.", "Coordinates of k are in the reciprocal axes of the conventional cell.", "The remaining notes are on the crystal's structure and ground state.", "Without a U, the gap in r²SCAN+rVV10 of a compound with moments on an open d shell can be several times too narrow.", "r²SCAN+rVV10 can choose the wrong magnetic order, or give one to a crystal that really has none."], "caution": "Some of these results are doubtful; see the notes after them.", "structure": {"cell": {"a": 6.493, "b": 9.223, "c": 10.156, "alpha": 66.63, "beta": 79.55, "gamma": 73.78}, "sites": [["Mn", "1a", 0, 0, 0], ["C", "2i", 0.0691, 0.2109, 0.3404], ["C", "2i", 0.111, 0.7107, 0.302], ["C", "2i", 0.2, 0.621, 0.4329], ["C", "2i", 0.2738, 0.2808, 0.9251], ["C", "2i", 0.317, 0.8961, 0.245], ["C", "2i", 0.3501, 0.6743, 0.4717], ["C", "2i", 0.4153, 0.8134, 0.3743], ["C", "2i", 0.4215, 0.1249, 0.5979], ["O", "2i", 0.0744, 0.847, 0.6737], ["O", "2i", 0.2464, 0.848, 0.8946], ["N", "2i", 0.1197, 0.3476, 0.2445], ["N", "2i", 0.1653, 0.8483, 0.2099], ["N", "2i", 0.1809, 0.1333, 0.4603], ["N", "2i", 0.1978, 0.1712, 0.9454], ["N", "2i", 0.3306, 0.1983, 0.479], ["H", "2i", -0.0094, 0.674, 0.2687], ["H", "2i", 0.0435, 0.4045, 0.1533], ["H", "2i", 0.1406, 0.0296, 0.5375], ["H", "2i", 0.1526, 0.5102, 0.5039], ["H", "2i", 0.1894, 0.8184, 0.8278], ["H", "2i", 0.2484, 0.3814, 0.2557], ["H", "2i", 0.3417, 0.7515, 0.955], ["H", "2i", 0.3622, 1.0053, 0.1669], ["H", "2i", 0.3798, 0.016, 0.6813], ["H", "2i", 0.4163, 0.6101, 0.5754], ["S", "2i", 0.377, 0.4328, 0.8989]], "relaxed_in": "r²SCAN+rVV10", "starting_structure": "a measured one from the Crystallography Open Database"}, "values": {"electron_mass_mₑ": 5.6, "electron_masses_by_direction_mₑ": {"along b": 2.4, "at 23° from [1−11]": 12, "at 12° from [10−1]": 41}, "electron_density_of_states_mass_mₑ": 4.6, "effective_density_of_conduction_states_at_300_K_per_cm3": 2.5e+20, "conduction_bottom_at": "Γ", "distance_to_the_next_conduction_band_of_its_spin_eV": 0.16, "distance_to_the_conduction_bottom_of_the_other_spin_eV": 0.02, "hole_mass_mₑ": "over 50", "hole_masses_by_direction_mₑ": {"at 21° from the normal to the ac plane": "over 50", "at 9° from [101]": "over 50", "at 28° from the normal to the bc plane": "over 50"}, "hole_density_of_states_mass_mₑ": 13, "effective_density_of_valence_states_at_300_K_per_cm3": 1.2e+21, "valence_top_at": "zone-boundary point k = (0.5, 0, 0.5)", "distance_to_the_next_valence_band_of_its_spin_eV": 0.3, "distance_to_the_valence_top_of_the_other_spin_eV": 1.18}, "ground_state": {"method": "r²SCAN+rVV10", "program": "dft", "energy_above_hull_meV_per_atom": 193, "magnetic_order": "ferromagnetic", "kind_of_order_is_decided_in_this_method": false}, "notes_on_the_results": {"notes": ["Holes, whose edge lies at the zone-boundary point k = (0.5, 0, 0.5): 180 mₑ at 21° from the normal to the ac plane, 450 at 9° from [101] and 840 at 28° from the normal to the bc plane, with a harmonic mean of 330. Their density-of-states mass, that of one band with both spins which would hold as many carriers as all their valleys do, is 13.1 mₑ. At the edge's own wavevector, the next band of its spin lies 0.32 eV lower. Among the states within 0.1 eV of the edge, that vertical distance falls to about 0.30 eV. The other spin's edge lies about 1.18 eV lower.", "HSE06 puts the valence top at zone-boundary point k = (0, 0, 0.5), so the holes' masses may differ from these.", "The gap of these bands, 1.66 eV, is well under HSE06's, 3.32, so their edges may be other states than the real ones, or have other shapes.", "The remaining notes are on the crystal's structure and ground state.", "Its volume ends 7% smaller than in the measured structure from which it began. The calculation leaves out thermal and zero-point expansion.", "The magnetic order is undecided, since the lowest states are too close to rank with confidence."], "on_the_method": {"known_error": "We have no test on magnets or on crystals of molecules or on bands as narrow as its electrons' and holes', whose masses depend strongly on the functional, and whose real carriers often hop as small polarons."}}, "run_times": {"this_property": ["r²SCAN+rVV10 single point with band energies, 5 runs (53 atoms, 72 k-points, spin-polarised): from 36 s (bands at 62 k-points) to 1.9 min (bands at 320 k-points) on 16 vCPUs (AMD EPYC), summing to 5.9 min.", "BoltzTraP2, band interpolation and Boltzmann transport (53 atoms, 6 bands, 408 irreducible k-points): 7 s on 4 vCPUs (AMD EPYC).", "Together these used 95 vCPU-minutes."]}}